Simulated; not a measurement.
{"material": "amorphous Ni₆₁Ta₂₉Si₁₀", "nominal_atomic_percent": {"Ni": 61.0, "Si": 10.0, "Ta": 29.0}, "how_its_cells_were_made": "The learned potential PET-MAD-S 1.6 cooled 6 melts of about 100 atoms (starting temperature 2200 to 2700 K) at 25 to 30 K/ps, with its pressure corrected to DFT's, to 45% of their starting temperature, and then to 300 K in a few ps. VASP, in r²SCAN at one k-point, without spin, then relaxed each glass's atoms and volume at 0 K. So fast a quench leaves more disorder than a real glass has, and the composition may really crystallise or unmix.", "cell": "Number 4 of 6. One cell's values scatter about the glass's.", "atoms_in_the_cell": {"Ni": 62, "Si": 10, "Ta": 30}, "structure": {"method": "A learned potential's quench, relaxed in r²SCAN by VASP.", "cubic_cell_side_angstrom": 10.939, "positions_angstrom": {"Ni": [[8.7, 2.25, 7.44], [7.98, 2.79, 2.21], [4.48, 5.87, 6.94], [10.27, 3.03, 1.48], [1.88, 5.97, 5.68], [2.38, 1.93, 5.22], [5.71, 8.82, 10.91], [1.89, 3.05, 9.64], [4.25, 2.41, 9.09], [6.02, 2.43, 0.65], [0.76, 8.76, 0.25], [6.45, 1.62, 9.26], [0.22, 7.38, 6.89], [1.95, 10.79, 3.69], [5.36, 9.93, 2.06], [0.74, 6.6, 9.27], [2.44, 7.07, 7.61], [6.09, 6.24, 2.81], [6.25, 1.16, 2.72], [1.58, 2.51, 1.02], [10.77, 2.59, 6.11], [0.7, 0.2, 5.73], [5.81, 4.3, 5.45], [8.63, 4.3, 8.57], [7.67, 9.92, 2.86], [2.85, 3.05, 3.08], [9.84, 3.75, 3.93], [10.75, 2.99, 8.44], [6.77, 4.67, 1.01], [3.93, 8.61, 6.5], [3.8, 9.28, 4.05], [6.84, 7.15, 9.54], [8.51, 8.82, 10.03], [8.41, 5.6, 10.52], [1.92, 3.94, 7.23], [10.85, 7.39, 2.39], [8.0, 9.6, 5.25], [4.63, 2.06, 4.52], [3.45, 4.31, 4.99], [6.5, 9.81, 8.96], [4.72, 1.32, 6.78], [9.27, 0.77, 5.56], [5.03, 0.38, 10.82], [4.15, 7.78, 2.17], [9.5, 0.8, 1.56], [9.49, 9.18, 1.36], [8.45, 0.46, 9.31], [1.37, 10.68, 9.62], [10.73, 1.65, 10.42], [10.69, 5.07, 7.14], [10.71, 8.87, 8.8], [6.06, 8.39, 3.94], [6.93, 5.85, 7.49], [8.78, 7.28, 6.12], [3.67, 5.33, 2.46], [6.49, 3.12, 7.36], [7.67, 4.73, 3.73], [7.14, 2.25, 5.0], [1.72, 9.68, 7.38], [8.58, 9.38, 7.67], [2.1, 6.84, 3.36], [6.73, 6.41, 5.19]], "Si": [[1.18, 3.91, 4.98], [10.1, 10.39, 10.47], [4.21, 3.58, 7.08], [10.08, 7.17, 0.11], [10.19, 9.29, 6.14], [1.87, 8.86, 2.44], [3.14, 10.75, 5.8], [8.4, 0.99, 3.56], [2.09, 8.51, 9.27], [2.89, 1.1, 10.49]], "Ta": [[2.06, 1.49, 7.71], [8.42, 7.54, 3.66], [4.9, 6.2, 0.43], [5.7, 10.72, 4.67], [5.96, 4.49, 9.38], [7.43, 7.62, 1.12], [3.39, 9.46, 0.33], [10.41, 0.47, 7.9], [10.62, 6.1, 4.59], [9.17, 5.24, 1.87], [7.36, 10.87, 0.59], [3.06, 5.16, 9.19], [2.07, 6.64, 0.65], [8.36, 2.83, 10.6], [1.03, 0.14, 1.28], [3.76, 0.93, 2.2], [6.4, 8.32, 6.76], [1.59, 8.57, 5.14], [8.43, 4.44, 6.04], [1.11, 4.62, 2.39], [4.17, 10.51, 8.49], [4.28, 6.71, 4.63], [4.57, 7.56, 8.9], [5.52, 3.65, 2.99], [7.09, 0.45, 7.11], [10.29, 9.95, 3.59], [3.78, 3.53, 0.52], [0.06, 4.52, 10.46], [9.18, 6.75, 8.45], [0.34, 1.75, 3.59]]}}, "density": {"method": "The volume that VASP's r²SCAN gave after the learned potential's quench.", "known_error": "Against 31 measured amorphous metals it was 3% high on average, and its root-mean-square error in a change was 9%.", "g_per_cm3": 11.9}, "resistivity": {"method": "Calculated by the Kubo–Greenwood formula, in r²SCAN without spin, by our plane-wave PAW DFT code, at 500 eV on a shifted 3×3×3 mesh. The formula's delta function is broadened to a half-width of 0.1 eV at 1/e of its height. The conductivity is averaged over the axes. The structure is VASP's relaxed one, with no thermal motion, so the temperature enters only by the Fermi function. Spin–orbit coupling, localisation beyond the cell, and a real sample's impurities, voids and surfaces are left out.", "known_error": "It narrowly missed our bar on 93 measured amorphous metals with under 40% of Mn, Fe and Co. It was about 10% low on average, and the root-mean-square error of the logarithm was 26% (32% among films), against 53% for one constant. By a split made afterwards, the 71 that are based on transition metals give 21% against 28%, with 83% of clearly different pairs in the right order, where our bar is 85%. All ten that measure over 300 µΩ cm came out at 0.4 to 0.7 of that. Only one of the 93 held nitrogen, and none was a boride or phosphide of an early transition metal.", "cautions": ["Some of these results are doubtful; see the notes after them."], "at_300_k_microohm_cm": 182.0, "at_other_broadenings_microohm_cm": {"0.05 eV": 205.0, "0.2 eV": 170.0, "0.4 eV": 164.0}, "notes_on_the_results": {"cautions": ["In this cell, the program found no broadening at which the conductivity is level at 300 K.", "Among the checked alloys that were calculated at 100 to 200 µΩ cm, one constant did as well as this method (22%), so a small difference from another such alloy may not be real."]}}, "density_of_states": {"method": "Our sums over the same levels, in r²SCAN without spin, by our plane-wave PAW DFT code, each broadened by exp(−x²/s²) with s = 0.15 eV, and counting both spins.", "known_error": "It wasn't checked against measurements. A measured Sommerfeld coefficient is larger than the bare one, by the electrons' coupling to vibrations and spins.", "at_the_fermi_level_per_ev_and_atom": 0.67}, "run_times": ["r²SCAN ground state and Kubo–Greenwood sums in our DFT code (102 atoms): 308 s on 16 vCPUs (AMD EPYC)."]}